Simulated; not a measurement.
{"formula": "AgAuNb2Se4", "space_group": "P-3m1", "property": "Mössbauer parameters", "of": {"nucleus": "197Au"}, "method": {"name": "r²SCAN", "program": "dft", "known_error": "Those of linear gold(I) were 11 to 38% too small, and those of square-planar gold(III) up to 1.9 mm/s off, most of all where the measured one is near zero."}, "notes": ["Spin–orbit coupling is left out, which can move the gradients at and beside Au. In our tests it moved some heavy elements' by next to nothing, and Bi's in Bi₂Se₃ by over half.", "The remaining notes are on the crystal's structure and ground state.", "r²SCAN puts Cu's and Ag's filled d levels too high, so such a compound's gap is typically 0.6 to 1.1 eV too narrow, and can close."], "structure": {"cell": {"a": 3.485, "c": 16.433}, "sites": [["Ag", "1a", 0, 0, 0], ["Au", "1b", 0, 0, 0.5], ["Nb", "2d", "1/3", "2/3", 0.2523], ["Se", "2c", 0, 0, 0.1527], ["Se", "2c", 0, 0, 0.3516]], "relaxed_in": "r²SCAN", "starting_structure": "a calculated one from the Open Quantum Materials Database"}, "values": {"sites": {"Au": {"isomer_shift_mm_per_s": null, "quadrupole_splitting_mm_per_s": -3.77, "Vzz_1e21_V_per_m2": -35.6, "asymmetry": 0, "Vzz_axis": "along c (towards a neighbouring Se)"}}}, "ground_state": {"method": "r²SCAN", "program": "dft", "energy_above_hull_meV_per_atom": 80, "magnetic_order": "none"}, "notes_on_the_results": {"notes": ["The parameters are for atoms at rest. Velocities are for the γ ray of 77.3 keV. The splitting has the sign of eQVzz, for the ground level's tabulated quadrupole moment Q of +547 mb (Stone, IAEA, INDC(NDS)-0833, 2021).", "At Au the isomer shift comes out as +1.24 mm/s.", "By Löwdin's projections in the DFT code, Au's d orbitals hold 9.73 electrons, and dxy + dx²−y² − (dxz + dyz)/2 − dz² is +0.20, with z along the axis of Vzz. These counts move charge from anions to cations, so they compare only between sites with like neighbours, and to about 0.03 electron. A positive imbalance makes Vzz more positive, but uneven p orbitals, which aren't counted, often outweigh it.", "The isomer shift is against a source in Pt, from the density at the nucleus by a straight line that is fitted to the measured shifts of 12 sites. It misses those by nearly a fifth of their range, so the shift isn't given as a value."]}, "run_times": {"this_property": ["r²SCAN single point with electric field gradients (8 atoms, 2,304 k-points): 62 s on 4 vCPUs (Intel Xeon).", "r²SCAN single point with electric field gradients on a coarser k-mesh as a check (8 atoms, 1,296 k-points): 72 s on 4 vCPUs (Intel Xeon).", "r²SCAN single point (8 atoms, 576 k-points): 18 s on 4 vCPUs (Intel Xeon).", "Together these used 10 vCPU-minutes."]}}